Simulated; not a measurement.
{"material": "amorphous Hf₂Y₂O₇ on InGaAs₂", "family": "amorphous insulators on silicon, germanium and other cubic channels", "design": {"channel": "InGaAs2", "host": "Hf", "guest": "Y", "share": 0.5, "nitrogen": 0}, "what": "one periodic stack of amorphous Hf₂Y₂O₇ and InGaAs₂(001), with two interfaces", "formula": "Ga24Hf24In24Y24As40O96", "method": "A stack is periodic, with two abrupt interfaces on InGaAs₂(001), and has no native oxide, interlayer, hydrogen or fixed charge. Both of the channel's faces end in Ga and In. The insulator has just enough extra anions to take the electrons of the faces' cut bonds. The channel is an unstrained, ordered cell of eight atoms, and not a random alloy. The insulator was melted and quenched between the faces by the learned potential PET-MAD, with every mass set to 25 u, under restraints that keep the channel whole, its back bonds free of anions, the anions apart and the film unpolarised. Then r²SCAN relaxed it for up to about eight steps at one k-point, with the channel's inner planes held, and lined up the two sides by the potentials at their atoms. The insulator's edges are medians over 6 cells of the glass alone, which PET-MAD quenched and r²SCAN relaxed. They are from PBE0 with 1/ε∞ of exact exchange, in one snapshot of PET-MAD's zero-point and 300 K vibrations. The channel's edges are HSE06's at r²SCAN's lattice, with the valence edge raised as spin–orbit coupling raises r²SCAN's. The code is our DFT code, but for the channel's lattice and spin–orbit shift and the glass's ε∞, which are VASP's.", "check_against_measurements": {"summary": "This method failed its check, against internal photoemission from one group on 12 channels and photoemission from seven groups on silicon. Between channels, a change in the insulator's conduction edge over the channel's valence edge was 0.68 eV off (root mean square), where 0.5 was allowed and predicting no change gives 0.70. A change of insulator was 0.69 eV off for electrons, against 0.64, and 0.87 for holes, against 0.92. Without silica, both were about twice as far off as predicting no change. Against internal photoemission, the conduction edges of insulators other than silica lay 0.5 eV too low on silicon, on average, and 0.5 eV too high on germanium. Barriers for holes were 0.7 eV too high on average, and Al₂O₃'s and HfO₂'s on silicon 0.9 to 2.3 eV too high. Nine of the alloy channels weren't compared, SiGe among them. The channel's gap, which the barrier for electrons subtracts, is unchecked, as are the density, the permittivity and the bonds.", "properties": {}}, "caveats": ["The potential feels no long-range field, and it sets where the ions near the interface end up, and so the interface's dipole. Melting eight pairs again in r²SCAN moved their mean barriers by up to 0.7 eV, and the standard errors leave that out.", "A stack has a gap if r²SCAN gives it over 0.3 eV at its one k-point. The others are averaged in, and the mean is unsound if they are the majority.", "By our own rule, a cell is partly crystallised if its cations' strongest Bragg peak is over half a perfect crystal's. Glassy ones have 0.15 to 0.4 of it, and some lie between.", "The hybrid's gaps of these glasses can miss those of real films by about 2 eV either way. Silica's is 9.9 eV against a measured 8.9 (Afanas'ev and Stesmans, 2000)."], "against_photoemission": "This very pair wasn't compared. In the check's HfO₂ on InGaAs₂, the insulator's conduction edge over the channel's valence edge is within 0.1 eV of one group's measured value, and the barrier for holes is 0.55 eV above what follows from that group's gap of the insulator. This design may miss by another amount.", "this_stack": {"electron_barrier_ev": 2.549, "hole_barrier_ev": 3.115, "r2scan_gap_at_one_k_point_ev": 1.364}, "mean_of_all_stacks": {"electron_barrier_ev": 2.88, "hole_barrier_ev": 2.784, "percent_with_a_gap": 100.0}, "partly_crystallised": false, "strongest_bragg_peak_of_the_cations": 0.207, "mean_atom_of_the_channel_faces": {"bonds_to_insulator_anions": 2.312, "bonds_to_insulator_cations": 0.0, "bonds_along_the_face": 0.0, "share_with_under_four_bonds": 0.062}, "largest_force_left_ev_angstrom": 0.282, "quench_ps": 13.8, "structure_from_learned_potential": {"lattice_angstrom": [[11.782, 0.0, 0.0], [0.0, 11.782, 0.0], [0.0, 0.0, 31.486]], "sites_fractional": [["Ga", 0.9893, 0.0017, 0.4722], ["In", 0.2736, 0.253, 0.4813], ["Ga", 0.0068, 0.4912, 0.467], ["In", 0.2727, 0.7747, 0.4702], ["Ga", 0.5117, 0.9844, 0.4614], ["In", 0.7796, 0.2837, 0.4682], ["Ga", 0.4795, 0.491, 0.4618], ["In", 0.7796, 0.7503, 0.4834], ["As", 0.1323, 0.3665, 0.4237], ["As", 0.387, 0.1247, 0.4236], ["As", 0.115, 0.88, 0.4239], ["As", 0.3804, 0.6325, 0.419], ["As", 0.6206, 0.3806, 0.4199], ["As", 0.8836, 0.1288, 0.4224], ["As", 0.6317, 0.8536, 0.4218], ["As", 0.8912, 0.6288, 0.4249], ["Ga", 0.0052, 0.2535, 0.3758], ["In", 0.2502, 0.0034, 0.3753], ["Ga", 0.0036, 0.7525, 0.3756], ["In", 0.2477, 0.4979, 0.3738], ["Ga", 0.5005, 0.2488, 0.3748], ["In", 0.7483, 0.9981, 0.3756], ["Ga", 0.5054, 0.7517, 0.3732], ["In", 0.7554, 0.5088, 0.3743], ["As", 0.1151, 0.125, 0.3274], ["As", 0.385, 0.375, 0.3274], ["As", 0.1151, 0.625, 0.3274], ["As", 0.385, 0.875, 0.3274], ["As", 0.6151, 0.125, 0.3274], ["As", 0.885, 0.375, 0.3274], ["As", 0.6151, 0.625, 0.3274], ["As", 0.885, 0.875, 0.3274], ["Ga", 0.0, 0.0, 0.2806], ["In", 0.25, 0.25, 0.2806], ["Ga", 0.0, 0.5, 0.2806], ["In", 0.25, 0.75, 0.2806], ["Ga", 0.5, 0.0, 0.2806], ["In", 0.75, 0.25, 0.2806], ["Ga", 0.5, 0.5, 0.2806], ["In", 0.75, 0.75, 0.2806], ["As", 0.1151, 0.375, 0.2339], ["As", 0.385, 0.125, 0.2339], ["As", 0.1151, 0.875, 0.2339], ["As", 0.385, 0.625, 0.2339], ["As", 0.6151, 0.375, 0.2339], ["As", 0.885, 0.125, 0.2339], ["As", 0.6151, 0.875, 0.2339], ["As", 0.885, 0.625, 0.2339], ["Ga", 0.0, 0.25, 0.1871], ["In", 0.25, 0.0, 0.1871], ["Ga", 0.0, 0.75, 0.1871], ["In", 0.25, 0.5, 0.1871], ["Ga", 0.5, 0.25, 0.1871], ["In", 0.75, 0.0, 0.1871], ["Ga", 0.5, 0.75, 0.1871], ["In", 0.75, 0.5, 0.1871], ["As", 0.1151, 0.125, 0.1403], ["As", 0.385, 0.375, 0.1403], ["As", 0.1151, 0.625, 0.1403], ["As", 0.385, 0.875, 0.1403], ["As", 0.6151, 0.125, 0.1403], ["As", 0.885, 0.375, 0.1403], ["As", 0.6151, 0.625, 0.1403], ["As", 0.885, 0.875, 0.1403], ["Ga", 0.9954, 0.0054, 0.0924], ["In", 0.2448, 0.2556, 0.0946], ["Ga", 0.9967, 0.5041, 0.0946], ["In", 0.246, 0.7552, 0.0922], ["Ga", 0.4921, 0.0088, 0.0962], ["In", 0.7509, 0.2477, 0.0895], ["Ga", 0.5085, 0.5026, 0.0935], ["In", 0.7479, 0.748, 0.0931], ["As", 0.1299, 0.3989, 0.0462], ["As", 0.3701, 0.1225, 0.0489], ["As", 0.1221, 0.8944, 0.0458], ["As", 0.4029, 0.6387, 0.0455], ["As", 0.6178, 0.3838, 0.0431], ["As", 0.8773, 0.1146, 0.0398], ["As", 0.6143, 0.8924, 0.0519], ["As", 0.87, 0.6066, 0.0461], ["Ga", 0.0114, 0.2563, 0.01], ["In", 0.231, 0.0577, 0.9871], ["Ga", 0.9844, 0.7608, 0.0176], ["In", 0.3268, 0.4746, 0.0011], ["Ga", 0.4844, 0.251, 0.0064], ["In", 0.7422, 0.9413, 0.9871], ["Ga", 0.5033, 0.7881, 0.0003], ["In", 0.7679, 0.4554, 0.9817], ["O", 0.9651, 0.029, 0.9121], ["O", 0.6305, 0.7841, 0.9648], ["Hf", 0.6408, 0.7143, 0.908], ["O", 0.0746, 0.2221, 0.5982], ["O", 0.526, 0.58, 0.5157], ["O", 0.5048, 0.613, 0.9136], ["Hf", 0.8201, 0.6633, 0.7962], ["O", 0.9357, 0.358, 0.9688], ["O", 0.5265, 0.2934, 0.7571], ["Hf", 0.9199, 0.718, 0.9263], ["O", 0.1097, 0.188, 0.9698], ["O", 0.2157, 0.2101, 0.7193], ["Y", 0.5189, 0.2122, 0.5338], ["O", 0.0842, 0.8805, 0.7276], ["O", 0.312, 0.946, 0.8674], ["O", 0.975, 0.3142, 0.7025], ["O", 0.4005, 0.5699, 0.622], ["Y", 0.8975, 0.1445, 0.7082], ["O", 0.7959, 0.7954, 0.8941], ["O", 0.6795, 0.3244, 0.521], ["O", 0.3026, 0.3738, 0.7684], ["Y", 0.5536, 0.7317, 0.8084], ["O", 0.527, 0.8618, 0.6857], ["O", 0.351, 0.6834, 0.6926], ["O", 0.0275, 0.8115, 0.8913], ["Hf", 0.4974, 0.7534, 0.5316], ["O", 0.6043, 0.0727, 0.4956], ["Hf", 0.3719, 0.2863, 0.7209], ["O", 0.6807, 0.0136, 0.93], ["Y", 0.9934, 0.8203, 0.6421], ["O", 0.6849, 0.3659, 0.822], ["O", 0.9461, 0.7779, 0.7992], ["O", 0.7796, 0.5931, 0.9318], ["O", 0.8629, 0.9676, 0.7339], ["O", 0.919, 0.508, 0.6446], ["Y", 0.8142, 0.9769, 0.8803], ["Y", 0.0785, 0.4908, 0.9518], ["O", 0.4057, 0.3815, 0.4944], ["Hf", 0.9963, 0.3561, 0.639], ["Y", 0.4813, 0.303, 0.8322], ["O", 0.3763, 0.4105, 0.68], ["O", 0.1879, 0.5345, 0.8298], ["Y", 0.29, 0.2566, 0.9068], ["O", 0.9971, 0.7166, 0.5857], ["O", 0.1287, 0.1415, 0.8737], ["O", 0.5633, 0.8299, 0.8708], ["O", 0.9602, 0.3933, 0.5753], ["O", 0.6035, 0.6322, 0.6609], ["Hf", 0.2041, 0.7579, 0.7161], ["Y", 0.7176, 0.8798, 0.7103], ["Y", 0.1192, 0.3875, 0.7324], ["O", 0.1831, 0.3434, 0.5287], ["O", 0.7956, 0.1677, 0.8839], ["O", 0.5345, 0.1791, 0.8814], ["O", 0.6537, 0.8188, 0.5275], ["O", 0.1806, 0.8327, 0.5258], ["O", 0.9992, 0.5729, 0.8986], ["Y", 0.3249, 0.5595, 0.7773], ["Hf", 0.1613, 0.0393, 0.7112], ["O", 0.3889, 0.4101, 0.8762], ["O", 0.8797, 0.0394, 0.8191], ["O", 0.3438, 0.14, 0.5311], ["Y", 0.2089, 0.0076, 0.5446], ["O", 0.7683, 0.5895, 0.5236], ["O", 0.8705, 0.216, 0.6384], ["Y", 0.4552, 0.9722, 0.9104], ["Hf", 0.2481, 0.5531, 0.6563], ["O", 0.8364, 0.7612, 0.6738], ["O", 0.2823, 0.0245, 0.7696], ["O", 0.1465, 0.4148, 0.6609], ["O", 0.0562, 0.6791, 0.9716], ["Y", 0.0944, 0.7007, 0.8391], ["O", 0.8174, 0.002, 0.6066], ["O", 0.0918, 0.0965, 0.5043], ["O", 0.7101, 0.4971, 0.6018], ["O", 0.1365, 0.7095, 0.661], ["O", 0.175, 0.9312, 0.9451], ["O", 0.4196, 0.8729, 0.4953], ["Y", 0.7775, 0.5781, 0.6791], ["Y", 0.8944, 0.5608, 0.5748], ["Y", 0.9841, 0.2169, 0.9129], ["Y", 0.8258, 0.225, 0.8175], ["O", 0.0681, 0.3222, 0.7984], ["O", 0.0796, 0.9596, 0.5933], ["Hf", 0.7149, 0.1494, 0.6273], ["O", 0.4342, 0.8536, 0.7775], ["O", 0.4044, 0.6439, 0.8315], ["O", 0.2835, 0.9145, 0.6967], ["Y", 0.5436, 0.4405, 0.6434], ["O", 0.0497, 0.0913, 0.7574], ["O", 0.5943, 0.0145, 0.7478], ["O", 0.9421, 0.5553, 0.8218], ["O", 0.9113, 0.3436, 0.8629], ["O", 0.9307, 0.3644, 0.491], ["Hf", 0.4395, 0.9606, 0.7264], ["O", 0.2593, 0.553, 0.9461], ["O", 0.6023, 0.2443, 0.6597], ["O", 0.1216, 0.3659, 0.901], ["O", 0.7859, 0.5475, 0.7521], ["O", 0.0461, 0.581, 0.5147], ["Y", 0.1835, 0.1698, 0.8056], ["O", 0.7582, 0.2234, 0.7512], ["Hf", 0.0261, 0.2759, 0.5371], ["O", 0.9002, 0.1456, 0.5473], ["O", 0.1895, 0.5686, 0.7251], ["O", 0.8811, 0.8244, 0.9774], ["Hf", 0.972, 0.94, 0.779], ["O", 0.7216, 0.0673, 0.6823], ["Y", 0.3394, 0.4799, 0.5535], ["O", 0.1946, 0.5609, 0.5934], ["Hf", 0.1128, 0.9712, 0.8892], ["O", 0.2419, 0.7124, 0.8867], ["Hf", 0.2882, 0.8917, 0.8095], ["O", 0.7072, 0.7724, 0.7691], ["O", 0.331, 0.2102, 0.8397], ["Hf", 0.3594, 0.5754, 0.8864], ["O", 0.3097, 0.6524, 0.5254], ["O", 0.6234, 0.1154, 0.5773], ["Hf", 0.9711, 0.0852, 0.6031], ["Hf", 0.1387, 0.6785, 0.5514], ["O", 0.3786, 0.3288, 0.9724], ["O", 0.5252, 0.5444, 0.7715], ["Hf", 0.0545, 0.4361, 0.8455], ["O", 0.8735, 0.9123, 0.4975], ["Hf", 0.6572, 0.1961, 0.9219], ["O", 0.5055, 0.3913, 0.5746], ["O", 0.5966, 0.1775, 0.9792], ["O", 0.399, 0.8469, 0.9626], ["O", 0.6612, 0.4333, 0.6983], ["Y", 0.7765, 0.4684, 0.8747], ["Y", 0.2301, 0.7573, 0.9513], ["Hf", 0.6476, 0.4768, 0.5448], ["O", 0.7058, 0.3637, 0.9269], ["O", 0.7032, 0.6285, 0.8426], ["Hf", 0.4742, 0.7238, 0.6494], ["O", 0.1177, 0.9272, 0.8238], ["O", 0.4686, 0.7875, 0.5902], ["O", 0.3458, 0.1018, 0.9382], ["O", 0.2219, 0.7435, 0.7828], ["Y", 0.7425, 0.9994, 0.5383], ["Hf", 0.6158, 0.1668, 0.7204], ["O", 0.0345, 0.0544, 0.6688], ["O", 0.4391, 0.1279, 0.7075], ["Hf", 0.6475, 0.439, 0.7598]]}, "structure_after_r2scan": {"lattice_angstrom": [[11.782, 0.0, 0.0], [0.0, 11.782, 0.0], [0.0, 0.0, 31.486]], "sites_fractional": [["Ga", 0.9886, 0.9953, 0.4707], ["In", 0.2646, 0.2398, 0.481], ["Ga", 0.9988, 0.4806, 0.4673], ["In", 0.2704, 0.7586, 0.4727], ["Ga", 0.5094, 0.9769, 0.4609], ["In", 0.7694, 0.2764, 0.467], ["Ga", 0.4683, 0.4872, 0.4624], ["In", 0.784, 0.7435, 0.4832], ["As", 0.1292, 0.3617, 0.4238], ["As", 0.3849, 0.1188, 0.4232], ["As", 0.1152, 0.87, 0.425], ["As", 0.3793, 0.6304, 0.4178], ["As", 0.6137, 0.3783, 0.4201], ["As", 0.8816, 0.1255, 0.4221], ["As", 0.6314, 0.8472, 0.4216], ["As", 0.8905, 0.6229, 0.4241], ["Ga", 0.0027, 0.2512, 0.3759], ["In", 0.2461, 0.9976, 0.376], ["Ga", 0.002, 0.7497, 0.3756], ["In", 0.245, 0.4953, 0.3743], ["Ga", 0.4977, 0.2458, 0.375], ["In", 0.7463, 0.9952, 0.3761], ["Ga", 0.504, 0.7496, 0.373], ["In", 0.7513, 0.5052, 0.3749], ["As", 0.1151, 0.125, 0.3274], ["As", 0.385, 0.375, 0.3274], ["As", 0.1151, 0.625, 0.3274], ["As", 0.385, 0.875, 0.3274], ["As", 0.6151, 0.125, 0.3274], ["As", 0.885, 0.375, 0.3274], ["As", 0.6151, 0.625, 0.3274], ["As", 0.885, 0.875, 0.3274], ["Ga", 0.0, 0.0, 0.2806], ["In", 0.25, 0.25, 0.2806], ["Ga", 0.0, 0.5, 0.2806], ["In", 0.25, 0.75, 0.2806], ["Ga", 0.5, 0.0, 0.2806], ["In", 0.75, 0.25, 0.2806], ["Ga", 0.5, 0.5, 0.2806], ["In", 0.75, 0.75, 0.2806], ["As", 0.1151, 0.375, 0.2339], ["As", 0.385, 0.125, 0.2339], ["As", 0.1151, 0.875, 0.2339], ["As", 0.385, 0.625, 0.2339], ["As", 0.6151, 0.375, 0.2339], ["As", 0.885, 0.125, 0.2339], ["As", 0.6151, 0.875, 0.2339], ["As", 0.885, 0.625, 0.2339], ["Ga", 0.0, 0.25, 0.1871], ["In", 0.25, 0.0, 0.1871], ["Ga", 0.0, 0.75, 0.1871], ["In", 0.25, 0.5, 0.1871], ["Ga", 0.5, 0.25, 0.1871], ["In", 0.75, 0.0, 0.1871], ["Ga", 0.5, 0.75, 0.1871], ["In", 0.75, 0.5, 0.1871], ["As", 0.1151, 0.125, 0.1403], ["As", 0.385, 0.375, 0.1403], ["As", 0.1151, 0.625, 0.1403], ["As", 0.385, 0.875, 0.1403], ["As", 0.6151, 0.125, 0.1403], ["As", 0.885, 0.375, 0.1403], ["As", 0.6151, 0.625, 0.1403], ["As", 0.885, 0.875, 0.1403], ["Ga", 0.9953, 0.0043, 0.0924], ["In", 0.2494, 0.2514, 0.0938], ["Ga", 0.9973, 0.5035, 0.0943], ["In", 0.2446, 0.7557, 0.092], ["Ga", 0.493, 0.0084, 0.0943], ["In", 0.7501, 0.2465, 0.0905], ["Ga", 0.5079, 0.5014, 0.0936], ["In", 0.7441, 0.7502, 0.092], ["As", 0.1328, 0.3983, 0.0466], ["As", 0.3644, 0.1137, 0.0462], ["As", 0.1173, 0.8899, 0.0441], ["As", 0.3967, 0.6325, 0.0463], ["As", 0.6127, 0.3773, 0.0433], ["As", 0.8739, 0.1125, 0.0406], ["As", 0.6106, 0.8902, 0.047], ["As", 0.8621, 0.5986, 0.047], ["Ga", 0.0121, 0.2531, 0.0142], ["In", 0.2169, 0.0393, 0.9828], ["Ga", 0.9764, 0.7535, 0.0194], ["In", 0.3172, 0.4812, 0.9965], ["Ga", 0.4761, 0.2488, 0.0054], ["In", 0.7417, 0.9493, 0.981], ["Ga", 0.4751, 0.7855, 0.001], ["In", 0.7647, 0.4371, 0.9819], ["O", 0.8967, 0.0338, 0.9141], ["O", 0.5759, 0.7923, 0.9553], ["Hf", 0.6316, 0.7021, 0.907], ["O", 0.0639, 0.2065, 0.5973], ["O", 0.5133, 0.5786, 0.5155], ["O", 0.4896, 0.6147, 0.8972], ["Hf", 0.8132, 0.6358, 0.7929], ["O", 0.9347, 0.352, 0.9725], ["O", 0.5244, 0.2721, 0.7562], ["Hf", 0.8965, 0.7002, 0.9312], ["O", 0.1014, 0.1787, 0.973], ["O", 0.2128, 0.1882, 0.7176], ["Y", 0.5107, 0.2037, 0.5335], ["O", 0.0677, 0.8636, 0.7239], ["O", 0.3605, 0.9271, 0.8621], ["O", 0.9663, 0.2926, 0.702], ["O", 0.383, 0.5552, 0.6226], ["Y", 0.888, 0.1242, 0.7083], ["O", 0.782, 0.796, 0.9031], ["O", 0.6702, 0.3177, 0.5199], ["O", 0.31, 0.3577, 0.7682], ["Y", 0.5485, 0.7037, 0.8091], ["O", 0.5118, 0.8423, 0.6867], ["O", 0.3382, 0.6618, 0.6952], ["O", 0.0064, 0.781, 0.8927], ["Hf", 0.5132, 0.7509, 0.5317], ["O", 0.6006, 0.0683, 0.4941], ["Hf", 0.3688, 0.2651, 0.72], ["O", 0.6473, 0.0115, 0.9271], ["Y", 0.9798, 0.8028, 0.6435], ["O", 0.7039, 0.3624, 0.8189], ["O", 0.9346, 0.7533, 0.7948], ["O", 0.7503, 0.584, 0.9348], ["O", 0.8447, 0.9519, 0.7396], ["O", 0.9058, 0.4906, 0.6438], ["Y", 0.7404, 0.9538, 0.869], ["Y", 0.0702, 0.4804, 0.9515], ["O", 0.3957, 0.3732, 0.4926], ["Hf", 0.9822, 0.3399, 0.6384], ["Y", 0.4521, 0.3084, 0.8254], ["O", 0.3657, 0.3871, 0.6788], ["O", 0.1783, 0.5233, 0.8342], ["Y", 0.306, 0.2473, 0.9077], ["O", 0.9804, 0.7036, 0.5863], ["O", 0.0939, 0.1173, 0.8746], ["O", 0.5892, 0.8244, 0.8635], ["O", 0.9467, 0.3771, 0.5745], ["O", 0.5874, 0.6165, 0.6608], ["Hf", 0.1932, 0.745, 0.7153], ["Y", 0.7027, 0.8591, 0.7112], ["Y", 0.1161, 0.355, 0.7308], ["O", 0.1734, 0.3309, 0.5285], ["O", 0.7009, 0.1349, 0.859], ["O", 0.4954, 0.2376, 0.8894], ["O", 0.6638, 0.8183, 0.5282], ["O", 0.1832, 0.8199, 0.5286], ["O", 0.9587, 0.5457, 0.9042], ["Y", 0.3134, 0.5448, 0.7726], ["Hf", 0.1538, 0.0203, 0.7112], ["O", 0.3634, 0.4169, 0.8682], ["O", 0.8912, 0.0023, 0.8275], ["O", 0.3369, 0.1295, 0.5306], ["Y", 0.2021, 0.9973, 0.5456], ["O", 0.7532, 0.582, 0.5229], ["O", 0.8575, 0.2, 0.6383], ["Y", 0.4535, 0.9438, 0.9184], ["Hf", 0.2308, 0.5349, 0.6563], ["O", 0.8237, 0.7454, 0.6742], ["O", 0.2704, 0.9833, 0.7702], ["O", 0.1351, 0.3933, 0.6581], ["O", 0.0424, 0.67, 0.9717], ["Y", 0.0724, 0.6813, 0.8355], ["O", 0.8076, 0.9892, 0.6053], ["O", 0.0908, 0.0885, 0.5029], ["O", 0.6965, 0.4864, 0.601], ["O", 0.1224, 0.6876, 0.6623], ["O", 0.1319, 0.9387, 0.9354], ["O", 0.4233, 0.8587, 0.4955], ["Y", 0.763, 0.5611, 0.6774], ["Y", 0.8813, 0.5466, 0.5739], ["Y", 0.9783, 0.2084, 0.9191], ["Y", 0.8165, 0.2049, 0.8163], ["O", 0.0774, 0.2955, 0.7984], ["O", 0.0703, 0.9464, 0.5923], ["Hf", 0.7033, 0.1306, 0.6284], ["O", 0.4257, 0.8215, 0.7769], ["O", 0.3737, 0.6567, 0.8246], ["O", 0.2719, 0.8964, 0.6938], ["Y", 0.528, 0.4269, 0.6425], ["O", 0.0403, 0.0716, 0.7574], ["O", 0.5841, 0.9877, 0.7495], ["O", 0.9385, 0.5276, 0.8223], ["O", 0.911, 0.3117, 0.8638], ["O", 0.9243, 0.3505, 0.4889], ["Hf", 0.4239, 0.937, 0.7304], ["O", 0.2461, 0.5635, 0.9403], ["O", 0.5901, 0.2215, 0.662], ["O", 0.1188, 0.352, 0.9023], ["O", 0.783, 0.5218, 0.7488], ["O", 0.0195, 0.5707, 0.5158], ["Y", 0.1747, 0.1193, 0.8113], ["O", 0.7495, 0.2046, 0.7502], ["Hf", 0.0158, 0.2618, 0.5366], ["O", 0.8952, 0.1295, 0.5453], ["O", 0.1782, 0.5358, 0.7235], ["O", 0.8672, 0.8153, 0.981], ["Hf", 0.9671, 0.918, 0.7782], ["O", 0.7126, 0.0433, 0.6826], ["Y", 0.3169, 0.4629, 0.5521], ["O", 0.1772, 0.551, 0.593], ["Hf", 0.0311, 0.9599, 0.8853], ["O", 0.2269, 0.7303, 0.8752], ["Hf", 0.29, 0.8392, 0.8184], ["O", 0.695, 0.7396, 0.7667], ["O", 0.3147, 0.1992, 0.8394], ["Hf", 0.3329, 0.5756, 0.8798], ["O", 0.2681, 0.6141, 0.517], ["O", 0.6182, 0.1087, 0.5761], ["Hf", 0.9624, 0.0696, 0.6036], ["Hf", 0.1226, 0.6656, 0.5506], ["O", 0.374, 0.3327, 0.9709], ["O", 0.5191, 0.5109, 0.7792], ["Hf", 0.0557, 0.4047, 0.8442], ["O", 0.8734, 0.9058, 0.4953], ["Hf", 0.6342, 0.1958, 0.9166], ["O", 0.4929, 0.3805, 0.5729], ["O", 0.5871, 0.1805, 0.9758], ["O", 0.3541, 0.8373, 0.9671], ["O", 0.6456, 0.4204, 0.6968], ["Y", 0.789, 0.4578, 0.8742], ["Y", 0.1904, 0.7653, 0.9413], ["Hf", 0.6328, 0.468, 0.5442], ["O", 0.7294, 0.338, 0.9252], ["O", 0.7099, 0.6161, 0.8436], ["Hf", 0.4592, 0.7074, 0.6499], ["O", 0.1116, 0.9077, 0.8269], ["O", 0.4678, 0.7683, 0.5896], ["O", 0.3417, 0.0845, 0.9386], ["O", 0.1943, 0.7164, 0.7792], ["Y", 0.744, 0.9994, 0.5362], ["Hf", 0.6057, 0.1389, 0.7215], ["O", 0.0242, 0.0376, 0.6685], ["O", 0.4306, 0.104, 0.7101], ["Hf", 0.6452, 0.4128, 0.7591]]}, "definitions": "The barrier for holes is the channel's valence edge less the insulator's, and that for electrons is the insulator's conduction edge less the channel's. By our own rule, the glass's valence edge passes over one filled level for every 20 anions, which in oxides usually puts it 0.2 to 0.7 eV under the highest, and with nitrogen can put it further. Its conduction edge passes over up to as many empty levels that are spread over fewer than ten atoms.", "run_times": ["r²SCAN and HSE06 on the channel's crystal in our DFT code (8 atoms): 279 s on 16 vCPUs (AMD EPYC).", "melt, quench and vibrations of the glass with PET-MAD, 6 runs (99 atoms): 831 to 927 s each on 4 vCPUs (Intel Xeon).", "r²SCAN relaxation of the glass in our DFT code, 6 runs (99 atoms): 112 to 301 s each on 16 vCPUs (AMD EPYC, Intel Xeon).", "levels of the glass in our DFT code, once with HSE06 and twice with dielectric-dependent PBE0, 6 runs (99 atoms): 342 to 863 s each on 16 vCPUs (AMD EPYC, Intel Xeon).", "melt and quench of the insulator on the channel with PET-MAD, 10 runs (232 atoms): 540 to 1,072 s each on 16 vCPUs (AMD EPYC, Intel Xeon).", "r²SCAN relaxation of the stack in our DFT code, 10 runs (232 atoms): 358 to 1,232 s each on 16 vCPUs (AMD EPYC, Intel Xeon)."]}